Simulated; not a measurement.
{"material": "amorphous SnO₂", "defect": "interstitial Cl", "method": "These results are calculated by density functional theory, in the hybrid HSE06 unless a key names another functional. The film is modelled by 6 periodic cells, with no surface, which were chosen from 8 for a low energy and a wide gap. First the learned potential PET-MAD-S 1.6 quenched them from the melt at about 60 K/ps, with springs to keep hot anions from pairing. r²SCAN then aged each by keeping whichever of over 100 local disturbances lowered it, and r²SCAN+rVV10 relaxed it to zero stress. Plain r²SCAN then relaxed its atoms once more. Each site is a random hollow of a cell. The film only relaxes about the defect, and isn't melted or annealed with it, so an impurity that was there during growth may be bonded otherwise. The search can move the defect by a bond or more, and to another place at each charge. Our plane-wave PAW DFT code relaxed each charge at fixed volume and spin, first in r²SCAN (500 eV) from distorted starts and from the neighbouring charges' structures, and then in HSE06 (450 eV) from the best of those, at the k-point (¼, ¼, ¼), with Γ too for the band edges. Spin–orbit coupling and zero-point motion are left out. Charged cells have Kumagai and Oba's correction, and vertical levels that of Gake et al., both in our own code, with the film's dielectric constants from perturbation theory in r²SCAN, at Γ in one to three of its cells.", "known_error": "In our tests, mostly on vacancies, H and main-group guests in oxides and nitrides, a site's thermodynamic level in HSE06 moved by 0.05 eV in VASP at the same structures (root mean square), by 0.2 in a cell four times as large, and by 0.2 with 60% more starts, which moved a mean of six sites by 0.1. Most hardly moved, and a few by 1 eV or more. Those starts moved HSE06's vertical levels by 0.4 eV, and formation energies in both HSE06 and r²SCAN by 0.2, apart from two sites in Si₃N₄. Where we compared them, HSE06's gaps of such cells lay from about 1.5 eV under measured ones (SiO₂ and AlN) to about 1 over (Nb₂O₅), so whether a level near an edge is in a real film's gap isn't settled.", "check_against_measurements": "In HSE06, eleven vertical levels in amorphous oxides were 0.9 eV from measured absorption, photoemission and detrapping energies (root mean square), which misses our bar of 0.6, though an absorption also has the attraction that these leave out. The error in a change was 1.2 eV, against 2.1 for predicting none. HSE06's thermodynamic levels in two silicate glasses failed against redox potentials in melts: under 80% of pairs were in order, and changes were worse than predicting none. A melt compensates each charge and these cells don't, and the errors follow the defect's charge, by about 1 eV for each unit.", "definitions": "A level is the Fermi level at which two relaxed charges are equal in energy, whatever barrier lies between them. A vertical level keeps the atoms of its first charge, and has no attraction between electron and hole. Each method's edges are its own highest filled and lowest empty levels of the same cell with nothing added. They can be tail states, and they and the film's own traps can lie on the miscoordinated atoms that a fast quench leaves. U is the level at which a charge gains an electron less that at which it loses one. It is given only at sites where every carrier is on or beside the defect, so its mean needn't be the difference of the mean levels. A carrier counts as spread if under about half of it lies in a sphere of 15 atoms' volume. So small a cell can't hold a shallow, hydrogen-like state. A state with no unpaired electron is spin-restricted. Each method has its own state of each charge, which is the lowest that it found, except that one with a spread carrier has to be 0.7 eV lower to count, and one with a carrier trapped elsewhere 0.5 eV. Charges that weren't tried can be lower, as the film itself can trap further carriers. A bond is any contact within 0.45 Å of the covalent radii's sum that no third atom bridges at over 80°. Formation energies have the Fermi level at the method's own valence edge, and exchange atoms with Cl₂ molecules. They leave out what the glass itself gained, where undoing the defect shows a gain. An atom's spin or share is that in its Voronoi cell.", "charges_tried": ["+1", "0", "−1"], "site": "5 of 6", "place_angstrom": [8.45, 2.28, 5.64], "the_host_cells_atoms_by_number_of_bonds_in_r2scan": {"O": {"2": 4, "3": 64, "4": 2}, "Sn": {"5": 5, "6": 27, "7": 3}}, "structure_before_relaxing_made_from_the_r2scan_host": {"lattice_angstrom": [[10.999, 0.039, -0.393], [0.041, 11.011, -0.173], [-0.396, -0.174, 11.246]], "positions_angstrom": {"O1": [5.16, 1.58, 5.37], "O2": [10.56, 9.31, 7.0], "O3": [10.29, 1.19, 9.83], "O4": [6.79, 6.01, 6.12], "O5": [5.64, 6.59, 3.9], "O6": [10.06, 11.08, 2.39], "O7": [3.19, 2.37, 7.11], "O8": [4.18, -0.29, 0.01], "O9": [5.4, 4.5, 10.66], "O10": [1.7, 9.64, 9.45], "O11": [12.05, 3.11, 1.48], "O12": [3.47, 4.23, 0.75], "O13": [0.71, -0.47, 5.61], "O14": [5.01, 7.01, 1.04], "O15": [10.18, 3.04, 3.73], "O16": [3.31, -0.36, 6.26], "O17": [2.47, 1.65, 10.65], "O18": [0.28, 3.88, 10.77], "O19": [10.92, 8.22, 2.92], "O20": [6.05, 0.03, 3.62], "O21": [4.63, 1.61, 9.23], "O22": [2.58, 7.55, 3.49], "O23": [3.5, 5.84, 5.89], "O24": [7.61, 5.75, 9.21], "O25": [5.0, 4.12, 6.96], "O26": [7.13, 2.93, 7.79], "O27": [7.72, 1.89, 2.9], "O28": [1.8, 4.01, 5.3], "O29": [8.83, 4.14, 5.63], "O30": [1.65, 6.18, 11.36], "O31": [4.66, 9.42, 1.79], "O32": [8.1, 6.83, 0.45], "O33": [9.49, 3.71, 8.27], "O34": [7.95, 8.96, 8.23], "O35": [3.22, 4.44, 9.3], "O36": [4.24, 3.69, 3.84], "O37": [2.08, 5.08, 2.97], "O38": [7.77, 4.01, 1.56], "O39": [9.13, 8.02, 5.48], "O40": [1.6, 7.79, 5.93], "O41": [6.19, 11.22, 7.11], "O42": [0.93, 4.31, 7.7], "O43": [1.56, 1.57, 4.4], "O44": [6.83, 9.16, 5.61], "O45": [9.15, 0.39, 7.73], "O46": [7.7, 10.98, 0.9], "O47": [7.83, 8.57, 2.98], "O48": [0.97, 6.83, 8.59], "O49": [8.4, 6.04, 3.49], "O50": [4.33, 9.01, 4.5], "O51": [-0.01, 5.86, 5.43], "O52": [10.19, 6.53, 10.22], "O53": [1.21, 0.37, 1.1], "O54": [1.89, 8.91, 0.87], "O55": [4.59, 9.71, 8.84], "O56": [9.59, 6.15, 7.47], "O57": [-0.06, 1.91, 6.45], "O58": [7.27, 0.79, 9.9], "O59": [8.19, 2.99, 10.65], "O60": [1.47, 0.69, 8.34], "O61": [5.68, 2.21, 1.03], "O62": [6.97, 8.93, -0.85], "O63": [1.99, 10.18, 3.09], "O64": [9.65, 8.79, 0.7], "O65": [3.67, 1.5, 2.64], "O66": [10.3, 5.55, 1.67], "O67": [3.43, 7.5, 10.03], "O68": [6.59, 3.73, 4.27], "O69": [8.82, 11.02, 4.71], "O70": [10.29, 9.07, 9.7], "Sn71": [8.4, 3.98, 3.48], "Sn72": [6.51, 10.19, 8.89], "Sn73": [2.29, 9.3, 4.84], "Sn74": [1.85, 6.11, 4.68], "Sn75": [5.34, 10.54, 5.31], "Sn76": [7.97, 4.87, 7.37], "Sn77": [5.09, 8.84, -0.18], "Sn78": [0.31, 9.62, 1.94], "Sn79": [-0.17, 5.15, 9.22], "Sn80": [7.42, 7.38, 4.67], "Sn81": [8.59, 1.99, 8.88], "Sn82": [2.4, 3.07, 3.42], "Sn83": [10.82, 3.91, 5.6], "Sn84": [-0.12, -0.47, 9.06], "Sn85": [3.07, -0.22, 1.71], "Sn86": [10.83, 7.4, 6.47], "Sn87": [3.59, 5.68, 10.91], "Sn88": [5.25, 4.98, 5.13], "Sn89": [5.58, 2.09, 3.35], "Sn90": [7.99, 10.62, 2.82], "Sn91": [7.33, 4.84, 11.03], "Sn92": [1.1, 7.9, 10.33], "Sn93": [2.93, 4.38, 7.31], "Sn94": [3.11, 0.05, 9.41], "Sn95": [8.58, 7.84, 10.12], "Sn96": [8.66, 9.8, 6.38], "Sn97": [4.52, 3.03, -0.44], "Sn98": [9.34, 7.26, 2.1], "Sn99": [-0.47, 0.97, 4.65], "Sn100": [4.43, 7.76, 2.85], "Sn101": [1.85, 1.08, 6.4], "Sn102": [1.06, 2.13, 0.14], "Sn103": [5.31, 2.14, 7.32], "Sn104": [7.63, 1.91, 0.76], "Sn105": [12.01, 5.13, 0.87], "Cl106": [8.45, 2.28, 5.64]}}, "gap_in_hse06_ev": 2.3, "gap_in_r2scan_ev": 1.23, "levels": [{"charges": "+1/0", "above_valence_edge_in_hse06_ev": 2.17, "below_conduction_edge_in_hse06_ev": 0.13, "above_valence_edge_in_r2scan_ev": 1.18}, {"charges": "0/−1", "above_valence_edge_in_hse06_ev": 1.63, "below_conduction_edge_in_hse06_ev": 0.67, "above_valence_edge_in_r2scan_ev": 0.88}, {"charges": "+1/−1", "above_valence_edge_in_hse06_ev": 1.9, "below_conduction_edge_in_hse06_ev": 0.4, "above_valence_edge_in_r2scan_ev": 1.03}], "vertical_levels": [{"from_charge": "0", "to_charge": "+1", "above_valence_edge_in_hse06_ev": -0.22, "below_conduction_edge_in_hse06_ev": 2.52, "notes_on_hse06": ["Here it lies within the valence band."]}, {"from_charge": "0", "to_charge": "−1", "above_valence_edge_in_hse06_ev": 3.28, "below_conduction_edge_in_hse06_ev": -0.98, "notes_on_hse06": ["Here it lies within the conduction band."]}, {"from_charge": "−1", "to_charge": "0", "above_valence_edge_in_hse06_ev": 0.23, "below_conduction_edge_in_hse06_ev": 2.07}], "u_by_charge_in_hse06_ev": {"0": -0.54}, "states_in_hse06": [{"charge": "+1", "unpaired_electrons": 0, "carriers": "on or beside the defect", "lowest_of_the_charges_tried_at_fermi_levels": "below 1.90 eV", "formation_energy_in_hse06_ev": 0.25, "formation_energy_in_r2scan_ev": 0.73, "correction_included_in_hse06_ev": 0.29, "bonds_of_the_added_Cl": "O at 1.67 Å", "new_bonds_between_anions": ["O29–Cl106 at 1.67 Å"], "unpaired_electrons_tried_in_either_method": [0, 2], "starts": {"HSE06": 1, "r²SCAN": 17}, "largest_force_ev_per_angstrom": 0.02, "relaxed_positions_of_atoms_that_moved_over_0.15_angstrom": {"O9": [5.3, 4.56, 10.54], "O19": [10.97, 8.07, 2.85], "O20": [6.2, 0.15, 3.66], "O24": [7.53, 5.86, 9.27], "O26": [6.99, 3.02, 8.1], "O27": [7.78, 2.01, 2.62], "O29": [8.75, 3.89, 5.87], "O33": [9.39, 3.73, 8.45], "O38": [7.31, 4.4, 1.56], "O46": [7.61, 10.79, 0.95], "O56": [9.59, 6.02, 7.39], "O59": [8.06, 2.93, 10.8], "O66": [10.15, 5.4, 1.62], "O68": [6.68, 3.79, 4.16], "Sn71": [8.42, 4.04, 3.1], "Sn76": [7.87, 4.9, 7.57], "Sn104": [7.48, 1.65, 0.6], "Cl106": [8.29, 2.28, 5.75]}}, {"charge": "0", "unpaired_electrons": 1, "carriers": "on or beside the defect", "formation_energy_in_hse06_ev": 2.42, "formation_energy_in_r2scan_ev": 1.92, "bonds_of_the_added_Cl": "none", "atoms_with_most_spin": [{"atom": "Cl106", "spin": 0.54}, {"atom": "O29", "spin": 0.39, "from_the_added_atom_angstrom": 2.3, "bonds": "Sn at 2.04, Sn at 2.12, Sn at 2.35 Å"}], "unpaired_electrons_tried_in_either_method": [1], "starts": {"HSE06": 1, "r²SCAN": 16}, "largest_force_ev_per_angstrom": 0.02, "relaxed_positions_of_atoms_that_moved_over_0.15_angstrom": {"O26": [6.99, 3.08, 8.1], "O68": [6.58, 3.82, 4.13], "O69": [8.96, 10.78, 4.65], "Cl106": [8.11, 2.08, 5.76]}}, {"charge": "−1", "unpaired_electrons": 0, "lowest_of_the_charges_tried_at_fermi_levels": "above 1.90 eV", "formation_energy_in_hse06_ev": 4.05, "formation_energy_in_r2scan_ev": 2.8, "correction_included_in_hse06_ev": -0.06, "bonds_of_the_added_Cl": "Sn at 2.61 Å", "unpaired_electrons_tried_in_either_method": [0], "starts": {"HSE06": 1, "r²SCAN": 11}, "largest_force_ev_per_angstrom": 0.026, "relaxed_positions_of_atoms_that_moved_over_0.15_angstrom": {"O1": [4.92, 1.53, 5.33], "O26": [6.94, 3.21, 8.27], "O29": [8.87, 4.36, 5.61], "O41": [5.95, 11.14, 7.19], "O69": [9.01, 10.78, 4.61], "Cl106": [7.68, 1.86, 6.01]}}]}